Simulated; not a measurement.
{"formula": "YNiZn4", "space_group": "Pmma", "property": "orbital make-up of the electronic states", "method": {"name": "r²SCAN, with Löwdin's projections of the states", "program": "our DFT code", "known_error": "In our tests on 61 crystals, our DFT code and VASP agreed within 0.05 eV on a centre and 1 point on a share nine times in ten, but another choice of orbitals often changes a share by 10 to 60% of itself, and typically moves a centre by 0.1 eV, or by 0.3 for an early metal's d and 0.7 for a metal's p."}, "notes": ["Our DFT code projects the states on free atoms' orbitals, made orthogonal by Löwdin's method, and our own script averages over energy, so counts and shares are approximate.", "A shell's centre is the mean energy of the middle 80% of its filled states, over all its element's atoms, and its marks are the means around their 10% and 90% points. Its count includes its share of the bonds, so a formally empty shell has one too.", "In our tests against measurement (in arXiv:1505.05245 and arXiv:2007.11150), r²SCAN put the d states of Zn and Cd 1.6 to 3.2 eV too high.", "Energies are from the Fermi level, and states are counted down to −12 eV, or −17 for Y 4d and Zn 3d. A shell may have gaps between its marks, so its centre is a mean and needn't be a level. Weight in a distant band can pull a mark far out, and the centre too.", "Densities of states are of both spins, and are converged to about 5%, except beside narrow peaks and in dips. Those at the Fermi level are averaged over about 0.1 eV, so beside a steep edge they take in its tail.", "The d shell of Y is wide enough to take in part of the neighbours' states, so its weight in the filled states and at the Fermi level can be too high."], "caution": "Some of these results are doubtful; see the notes after them.", "values": {"filled_shells": {"Y 4d": {"electrons_per_atom": 2.7, "centre_eV": -2.06, "lower_mark_eV": -5.8, "upper_mark_eV": -0.3}, "Ni 3d": {"electrons_per_atom": 9.0, "centre_eV": -1.94, "lower_mark_eV": -3.0, "upper_mark_eV": -1.1}, "Zn 3d": {"electrons_per_atom": 10.0, "centre_eV": -7.33, "lower_mark_eV": -7.8, "upper_mark_eV": -6.9}}, "states_at_the_fermi_level_per_eV_per_atom": 0.46, "mean_states_per_eV_per_atom_in_ranges_from_the_fermi_level": {"−1.5 to 0 eV": 0.52, "−0.3 to 0 eV": 0.5, "0 to 0.3 eV": 0.47, "0 to 1.5 eV": 0.32}, "shares_at_the_fermi_level_percent": {"Y 4d": 34, "Ni 3d": 16, "Zn 3d": 1, "the rest": 48}, "states_at_the_fermi_level_per_eV_per_atom_of_its_element": {"Y 4d": 0.95, "Ni 3d": 0.45, "Zn 3d": 0.01}}, "structure": {"cell": {"a": 7.178, "b": 4.036, "c": 6.697}, "sites": [["Y", "2e", 0.25, 0, 0.3864], ["Ni", "2e", 0.25, 0, 0.7849], ["Zn", "2a", 0, 0, 0], ["Zn", "2f", 0.25, 0.5, 0.0379], ["Zn", "4j", 0.0635, 0.5, 0.6924]], "relaxed_in": "r²SCAN", "starting_structure": "a calculated one from the Alexandria database"}, "ground_state": {"method": "r²SCAN", "program": "our DFT code", "energy_above_hull_meV_per_atom": 47, "magnetic_order": "none"}, "notes_on_the_results": {"notes": ["Within 1.5 eV of the Fermi level the density of states, per eV and atom and averaged over about 0.1 eV, is highest (1.00) at the lower end of that range. Within 1.5 eV of the Fermi level it is lowest (0.18) at +1.35 eV.", "The rest of the states lies in shells that aren't named, such as most elements' outer s, or in no orbital, as between the atoms. At the Fermi level it is so large that the named shells are a poor description. Most metals' empty p shells aren't projected on, so their neighbours' counts and shares take in part of that weight.", "The remaining notes are on the crystal's structure and ground state.", "Another structure of this formula, one built by analogy with a form of CeNiZn₄, in space group P-6m2, lies 41 meV per atom below the crystal."]}, "run_times": {"this_property": ["Our DFT code, r²SCAN single point with density of states (12 atoms, 270 k-points, 1,440-point k-mesh for the density of states): 26 s on 16 vCPUs (AMD EPYC)."]}}